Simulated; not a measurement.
{"formula": "SrNb3Se6", "space_group": "P6_3/mcm", "property": "band gap", "method": {"name": "HSE06, without phonons or spin–orbit coupling", "program": "dft", "known_error": "In our tests HSE06 closed several narrow gaps, of up to 0.3 eV, and an optical one of 0.75 eV. A zero can also be false where the real crystal has a lower symmetry."}, "notes": ["The calculation keeps the crystal's symmetry, so it could miss a gap that needs orbitals or charges to order, or atoms to pair."], "values": {"band_gap_eV": 0.0}, "structure": {"cell": {"a": 6.051, "c": 15.607}, "sites": [["Sr", "2b", 0, 0, 0], ["Nb", "2a", 0, 0, 0.25], ["Nb", "4c", "1/3", "2/3", 0.25], ["Se", "12k", 0.3383, 0, 0.1441]], "relaxed_in": "r²SCAN+rVV10", "starting_structure": "a guess, made by putting other elements into another crystal's structure, and relaxing or resizing it with learned potentials"}, "ground_state": {"method": "r²SCAN+rVV10", "program": "dft", "energy_above_hull_meV_per_atom": 0, "band_gap_eV": 0.0, "magnetic_order": "none"}, "run_times": {"this_property": ["HSE06 single point with band energies (20 atoms, 50 k-points, bands at 4 k-points): 76 s on 32 vCPUs (Intel Xeon).", "HSE06 single point (20 atoms, 50 k-points): 87 s on 16 vCPUs (Intel Xeon).", "Together these used 64 vCPU-minutes."]}}